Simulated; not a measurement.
{"formula": "Ga2Te2S", "space_group": "Imm2", "property": "Seebeck coefficient against doping and temperature", "of": {"carriers": "electrons"}, "method": {"name": "Boltzmann equation at a constant relaxation time, on HSE06's bands with spin–orbit coupling, as our own script fitted them to its levels and r²SCAN's", "program": "The DFT code and BoltzTraP2 26.3.1", "known_error": "In our only tests with gaps over 1 eV in r²SCAN, on three oxides and TiCoSb, whose gaps reach 2.2 eV, it fell short of all 14 measured coefficients, typically by a third."}, "notes": ["BoltzTraP2 interpolated the bands from 465 k-points that symmetry leaves distinct, and misses further points near the edges by about 2 meV.", "Each mass is that of one parabolic band with as many electrons and the same conductivity or Seebeck coefficient.", "The values without an axis are for grains of all orientations side by side.", "While one sign of carrier conducts, the coefficient depends on how the relaxation time changes with energy, and not on its length. The second set of values has scattering in proportion to the density of states, which in doped crystals missed measurements by more, nearly always falling short, and sometimes had the wrong sign.", "Doping only moves the Fermi level in the static crystal's bands, which is crude at 10²¹ per cm³. Phonon drag and polarons are left out, and whether the crystal can be so doped or so heated isn't calculated.", "The remaining notes are on the crystal's structure and ground state.", "The gap in r²SCAN+rVV10 is typically 20 to 30% too narrow, by our tests.", "With spin–orbit coupling a gap in r²SCAN+rVV10 is usually too narrow, so it needn't be nearer the real one than the gap without."], "caution": "Some of these results are doubtful; see the notes after them.", "values": {"net_doping_per_cm3": [1e+18, 1e+19, 1e+20, 1e+21], "seebeck_coefficient_microvolt_per_K": {"300 K": [-437, -246, -101, -50], "600 K": [-562, -367, -197, -94], "900 K": [-650, -453, -269, -128]}, "seebeck_coefficient_with_scattering_by_density_of_states_microvolt_per_K": {"300 K": [-371, -182, -52, -17], "600 K": [-470, -275, -106, -30], "900 K": [-537, -341, -158, -46]}, "seebeck_coefficient_by_axis_microvolt_per_K": {"a": {"300 K": [-435, -243, -96, -48], "600 K": [-554, -359, -190, -92], "900 K": [-642, -446, -263, -128]}, "b": {"300 K": [-444, -253, -106, -47], "600 K": [-565, -370, -196, -87], "900 K": [-646, -449, -263, -120]}, "c": {"300 K": [-416, -226, -90, -67], "600 K": [-567, -374, -224, -119], "900 K": [-686, -490, -311, -153]}}, "conductivity_over_relaxation_time_1e18_per_ohm_m_s": {"300 K": [0.08, 0.79, 7.3, 68], "600 K": [0.074, 0.73, 7.1, 65], "900 K": [0.069, 0.69, 6.8, 61]}, "conductivity_over_relaxation_time_by_axis_1e18_per_ohm_m_s": {"a": {"300 K": [0.085, 0.85, 7.5, 63], "600 K": [0.076, 0.75, 7.0, 60], "900 K": [0.068, 0.68, 6.6, 57]}, "b": {"300 K": [0.12, 1.2, 12, 110], "600 K": [0.12, 1.2, 12, 100], "900 K": [0.11, 1.1, 11, 95]}, "c": {"300 K": [0.03, 0.28, 2.1, 32], "600 K": [0.025, 0.24, 2.3, 32], "900 K": [0.026, 0.26, 2.6, 31]}}, "fermi_level_above_the_conduction_band_bottom_eV": {"300 K": [-0.06, 0.0, 0.11, 0.34], "600 K": [-0.19, -0.07, 0.08, 0.32], "900 K": [-0.35, -0.17, 0.02, 0.3]}, "conductivity_mass_in_electron_masses": {"300 K": [0.35, 0.36, 0.39, 0.42], "600 K": [0.38, 0.38, 0.4, 0.43], "900 K": [0.41, 0.41, 0.42, 0.46]}, "seebeck_mass_in_electron_masses": {"300 K": [0.65, 0.66, 0.79, 1.7], "600 K": [0.85, 0.86, 1.0, 1.7], "900 K": [1.1, 1.1, 1.2, 1.6]}, "highest_power_factor_over_relaxation_time_1e10_W_per_m_K2_s": {"300 K": 18, "600 K": 57, "900 K": 100}, "doping_at_that_power_factor_per_cm3": {"300 K": 7e+20, "600 K": 1e+21, "900 K": 1e+21}, "seebeck_coefficient_at_that_power_factor_microvolt_per_K": {"300 K": -62, "600 K": -96, "900 K": -128}, "with_a_coefficient_of_at_least_100_microvolt_per_K": {"highest_power_factor_over_relaxation_time_1e10_W_per_m_K2_s": {"300 K": 7.5, "600 K": 57}, "doping_at_that_power_factor_per_cm3": {"300 K": 1e+20, "600 K": 9e+20}, "seebeck_coefficient_at_that_power_factor_microvolt_per_K": {"300 K": -101, "600 K": -101}}, "gap_of_these_bands_eV": 2.02}, "structure": {"cell": {"a": 4.109, "b": 11.98, "c": 5.752}, "sites": [["Ga", "4d", 0, 0.1501, 0], ["Te", "4d", 0, 0.3463, 0.2066], ["S", "2a", 0, 0, 0.2287]], "relaxed_in": "r²SCAN+rVV10", "starting_structure": "a calculated one, made by putting other elements into a structure from the Materials Project or the Crystallography Open Database and relaxing it with the learned potential PET-OMat"}, "ground_state": {"method": "r²SCAN+rVV10", "program": "dft", "energy_above_hull_meV_per_atom": 35, "magnetic_order": "none"}, "notes_on_the_results": {"notes": ["The bands are r²SCAN's, corrected by a fit to HSE06's own levels at 56 k-points. Near the edges the fit misses a point that is left out of it by about 4 meV, on average.", "The bands have a gap of 2.02 eV, against a gap of 1.59 eV in r²SCAN with spin–orbit coupling.", "Within 0.3 eV of their bottom, the conduction bands have minima at a point near k = (0.01, 1, 0.28) (2 valleys), at Γ (one valley, 0.20 eV higher), at a point near k = (0.4, 0, 0.37) (4 valleys, in one spin–orbit branch, 0.21 eV higher), at a point near k = (0.41, 0.01, 0.4) (4 valleys, in one spin–orbit branch, 0.24 eV higher) and further off at other points. Here k is in the reciprocal axes of the conventional cell. Valleys with a barrier of under 15 meV between them count as one. Where the coupling parts the spins, a valley that is named for a point may lie beside it.", "The highest power factor is sought among the dopings of 10¹⁷ to 10²¹ per cm³ that give the coefficient the carriers' own sign, and leave the Fermi level within 0.5 eV of the gap. At 900 K it is still rising at one of those limits. At 300 and 600 K its coefficient is under 100 μV/K in size, so the carriers' own conduction of heat would leave a poor thermoelectric."]}, "run_times": {"this_property": ["r²SCAN single point, 2 runs (5 atoms): 4 s (64 k-points) and 9 s (320 k-points) on 4 vCPUs (AMD EPYC).", "r²SCAN single point with band energies, 3 runs (5 atoms, 64 k-points): from 5 s (bands at 8 k-points) to 10 s (bands at 92 k-points) on 4 vCPUs (AMD EPYC), summing to 21 s.", "r²SCAN+SOC single point with band energies, 5 runs (5 atoms, 64 k-points): from 7 s (bands at 65 k-points) to 15 s (bands at 105 k-points) on 16 vCPUs (AMD EPYC), summing to 56 s.", "r²SCAN+SOC single point with band energies, 3 runs (5 atoms, 64 k-points): from 14 s (bands at 6 k-points) to 17 s (bands at 15 k-points) on 4 vCPUs (Intel Xeon), summing to 48 s.", "Gaussian-process model of a hybrid's correction to the bands, 3 runs: 1 to 2 s each on 4 vCPUs (AMD EPYC), summing to 5 s.", "HSE06+SOC single point with band energies, 2 runs (5 atoms, 48 k-points, light settings): 62 s (bands at 18 k-points) and 82 s (bands at 23 k-points) on 16 vCPUs.", "BoltzTraP2, band interpolation and Boltzmann transport (5 atoms, 12 bands, 465 irreducible k-points): 30 s on 4 vCPUs (AMD EPYC).", "BoltzTraP2, band interpolation and search for valleys (5 atoms, 12 bands, 465 irreducible k-points): 23 s on 4 vCPUs (AMD EPYC).", "Together these used 63 vCPU-minutes."]}}